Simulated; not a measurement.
{"formula": "Zn2NiAsO6", "space_group": "C2/c", "property": "magnetic ordering temperature, exchange couplings and magnons", "method": {"name": "r²SCAN+U (U = 2.4 eV on Ni) fit to collinear orders' energies, with a classical Monte Carlo", "program": "The DFT code and UppASD 6.0.2", "known_error": "On oxides and fluorides with a U it was mostly too low, and came within a quarter of the measured ordering temperature for 7 of 9 in our first test but only 1 of 11 in a second, where it gave 0.1 to 2 times the measured one, and it was far too high for a ferromagnetic iodide."}, "notes": ["The couplings are from the energies of collinear orders, with the relaxed crystal held. 14 runs were made, in cells of up to 40 atoms. The k-meshes have 24 to 48 points.", "The magnons are from linear spin-wave theory without anisotropy.", "The Curie–Weiss temperature is much rougher than an ordering temperature, and can have the wrong sign where couplings compete.", "A coupling's neighbours are the number of such pairs that an atom of its first site has, on average.", "With the same couplings, quantum spins S would have mean-field and Curie–Weiss temperatures (S + 1)/S times as large as these classical ones.", "With a U the couplings and magnons may still be too strong. Classical spins order too low, which can hide that in the temperature.", "The remaining notes are on the crystal's structure and ground state.", "In our tests on oxides, the gap in r²SCAN with a U missed measured ones by 0.5 eV on average, and was about as often too wide as too narrow.", "r²SCAN+U can choose the wrong magnetic order, or give one to a crystal that really has none."], "caution": "Some of these results are doubtful; see the notes after them.", "values": {"neel_temperature_K": 5.2, "mean_field_temperature_K": 14, "curie_weiss_temperature_K": -11, "model_keeps_the_order": true, "magnon_bandwidth_meV": 7.7, "fastest_magnon_speed_km_per_s": 2.7, "slowest_magnon_speed_km_per_s": 1.2, "mean_spins_with_what_they_induce_μB": {"Ni": 1.0}, "chief_couplings": [{"pair": "Ni–Ni", "distance_Å": 2.94, "neighbours": 2, "spins": "opposed", "J_meV": -1.6}, {"pair": "Ni–Ni", "distance_Å": 6.24, "neighbours": 2, "spins": "parallel", "J_meV": 0.16}]}, "structure": {"cell": {"a": 9.446, "b": 8.492, "c": 5.14, "beta": 94.99}, "sites": [["Zn", "8f", 0.1855, 0.0987, 0.291], ["Ni", "4e", 0, 0.4162, 0.25], ["As", "4e", 0, 0.7582, 0.25], ["O", "8f", 0.0992, 0.2629, 0.0743], ["O", "8f", 0.1063, 0.4137, 0.6253], ["O", "8f", 0.1262, 0.1065, 0.6457]], "relaxed_in": "r²SCAN+U (U = 2.4 eV on Ni)", "starting_structure": "a calculated one from the Alexandria database"}, "ground_state": {"method": "r²SCAN+U", "program": "dft", "energy_above_hull_meV_per_atom": 18, "magnetic_order": "antiferromagnetic"}, "notes_on_the_results": {"notes": ["They are fitted to E = −Σ J e·e over pairs of unit vectors, so a positive J favours parallel spins. There are 5 couplings, out to 6.4 Å, which take in those of longer bonds. Of the couplings, 3 are too small to tell from none, and taken as none. The fit misses the energies by 0.09 meV per spin, where those energies span 3.6 meV per spin. So large a misfit could hide weak couplings that matter, so the results are rough.", "All of one atom's couplings add up to: Ni +3.51 meV. In such a sum each counts as positive where it favours this order. In the model, parallel spins lie 3.2 meV per spin above this order, with the structure held.", "In the model this order is stable against every small turn, so no spiral, canting or other order lies lower."]}, "run_times": {"this_property": ["r²SCAN+U single point, 12 runs (40 atoms, spin-polarised): from 13 s to 26 s (both of those: 24 k-points) on 16 vCPUs (AMD EPYC), summing to 3.4 min.", "r²SCAN+U single point, 2 runs (20 atoms, 48 k-points, spin-polarised): 17 to 28 s each on 4 vCPUs (AMD EPYC).", "UppASD, classical Heisenberg Monte Carlo temperature scan with the model's ground state and spin waves (4 spins and 8 couplings per cell, supercells of some thousands of spins): 14 s on 16 vCPUs (Intel Xeon).", "Together these used 62 vCPU-minutes."]}}